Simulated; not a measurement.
{"formula": "Ba2GdAlTe5", "space_group": "P-1", "property": "relaxed structure and formation energy", "method": {"name": "r²SCAN+rVV10", "program": "dft"}, "notes": ["A learned potential took the relaxation's first steps, and DFT finished it. No distortion of lower symmetry was looked for, except any that an order of spins or orbitals brings, so the crystal may be unstable against one.", "The values with spin–orbit coupling rest on a further run, with no atom moved and the spins started along c. All the others leave it out.", "The hull is built from a list of measured and predicted phases of these elements, in the same method. Most of those were relaxed by a learned potential and then loosely by DFT, which in a few left the potential's cell as it was.", "A label such as Ba1 counts that element's sites, in the structure's order.", "Our list of phases has no other structure of this formula, so none was compared.", "The gap in r²SCAN+rVV10 is typically 20 to 30% too narrow, by our tests.", "With spin–orbit coupling a gap in r²SCAN+rVV10 is usually too narrow, so it needn't be nearer the real one than the gap without.", "r²SCAN+rVV10 can choose the wrong magnetic order, or give one to a crystal that really has none."], "structure": {"cell": {"a": 7.786, "b": 9.251, "c": 10.107, "alpha": 103.39, "beta": 102.83, "gamma": 107.37}, "sites": [["Ba", "2i", 0.1357, 0.4791, 0.2924], ["Ba", "2i", 0.1506, 0.9877, 0.2902], ["Gd", "2i", 0.4992, 0.2328, 0.9983], ["Al", "2i", 0.3071, 0.3731, 0.6904], ["Te", "2i", 0.0152, 0.7598, 0.508], ["Te", "2i", 0.1956, 0.9083, 0.942], ["Te", "2i", 0.2048, 0.408, 0.929], ["Te", "2i", 0.4852, 0.6574, 0.6832], ["Te", "2i", 0.4888, 0.1772, 0.6802]], "relaxed_in": "r²SCAN+rVV10", "before_relaxation": {"source": "a guess, made by putting other elements into another crystal's structure, and relaxing or resizing it with learned potentials", "space_group": "P-1", "cell": {"a": 7.888, "b": 9.355, "c": 10.218, "alpha": 103.4, "beta": 102.86, "gamma": 107.37}, "sites": [["Ba", "2i", 0.1296, 0.4768, 0.2908], ["Ba", "2i", 0.1489, 0.9881, 0.289], ["Gd", "2i", 0.4983, 0.2329, 0.9976], ["Al", "2i", 0.3123, 0.3741, 0.6929], ["Te", "2i", 0.0063, 0.7575, 0.5036], ["Te", "2i", 0.1999, 0.9088, 0.9436], ["Te", "2i", 0.2089, 0.4083, 0.9276], ["Te", "2i", 0.4893, 0.6558, 0.6872], ["Te", "2i", 0.4947, 0.1828, 0.6838]]}}, "values": {"formation_energy_eV_per_atom": -1.594, "energy_above_hull_meV_per_atom": 0, "cohesive_energy_eV_per_atom": 4.37, "band_gap_eV": 1.33, "gap_is_direct": false, "least_direct_gap_eV": 1.72, "density_g_per_cm3": 5.68, "volume_Å3_per_atom": 35.66, "magnetic_order": "antiferromagnetic", "kind_of_order_is_decided_in_this_method": true, "net_moment_μB_per_formula_unit": 0.0, "formation_energy_with_spin_orbit_eV_per_atom": -1.586, "band_gap_with_spin_orbit_eV": 1.13, "dimensions_of_bonding": 3, "is_polar": false, "nearest_neighbours_Å": {"Al–Te": 2.57, "Gd–Te": 3.05, "Ba–Te": 3.45}, "neighbours": {"Ba1 and Ba2": "8 Te at 3.45 to 3.91 Å", "Gd": "6 Te (2 at 3.05, 2 at 3.11 and 2 at 3.23 Å) [GdTe₆ octahedron, angles 80 to 95°]", "Al": "4 Te (1 at 2.57, 2 at 2.61 and 1 at 2.68 Å) [AlTe₄ tetrahedron, angles 102 to 117°]", "Te1": "1 Al at 2.57 Å and 4 Ba at 3.45 to 3.50 Å", "Te2": "2 Gd at 3.05 Å (90° apart) and 3 Ba (1 at 3.54, 1 at 3.60 and 1 at 3.67 Å)", "Te3": "1 Al at 2.68 Å, 2 Gd at 3.23 Å and 3 Ba (1 at 3.64, 1 at 3.67 and 1 at 3.77 Å)", "Te4 and Te5": "1 Al at 2.61 Å, 1 Gd at 3.11 Å and 3 Ba at 3.52 to 3.91 Å"}, "shortest_distances_of_other_pairs_Å": {"Gd–Al": 3.82}, "lowest_mixture_of_other_formulas": [{"formula": "BaAl2Te4", "space_group": "P4/nbm", "share_of_atoms": 0.389, "formation_energy_eV_per_atom": -1.061, "structure_is_from": "the Materials Project"}, {"formula": "BaGd2Te4", "space_group": "Pnma", "share_of_atoms": 0.389, "formation_energy_eV_per_atom": -1.817, "structure_is_from": "the Materials Project"}, {"formula": "BaTe", "space_group": "Fm-3m", "share_of_atoms": 0.222, "formation_energy_eV_per_atom": -2.114, "structure_is_from": "the Materials Project"}], "energy_above_that_mixture_meV_per_atom": -5}, "notes_on_the_results": {"notes": ["The lowest orders that were compared lie within 1 meV per magnetic atom of each other, so in this method the crystal would order only below about 10 K, if at all, unless other pairs of spins couple more strongly.", "Through its 8 Te, Ba1 shares faces with 2 Ba, edges with 5 Ba, 3 Gd and 3 Al, and corners with 2 Ba, 3 Gd and 1 Al. Through its 8 Te, Ba2 shares faces with 2 Ba, edges with 5 Ba, 3 Gd and 2 Al, and corners with 2 Ba, 3 Gd and 2 Al. Through its 6 Te, Gd shares edges with 6 Ba, 2 Gd and 2 Al, and corners with 6 Ba. Through its 4 Te, Al shares edges with 5 Ba and 2 Gd, and corners with 3 Ba.", "The formation energy is relative to bcc Ba, ferromagnetic hcp Gd, fcc Al and trigonal Te.", "The relaxed crystal is itself among the listed phases, one built by analogy with a form of Ba₂GdGaTe₅.", "The band gap is indirect, from Γ to the zone-boundary point k = (0.5, 0, −0.5). The least direct gap lies at the zone-boundary point k = (0.5, 0, −0.5). Here k is in the reciprocal axes of the conventional cell."], "on_the_method": {"known_error": "On compounds with a large volume per atom in our tests, it missed measured formation enthalpies by 0.06 eV per atom and volumes by 1.7% on average. Its competing phases and elements may have used any of our builds. Put on one zero, their energies agreed within 0.13 meV per atom in nine of ten, but about one magnetic run in fifty ended in another state."}}, "run_times": {"relaxation_and_ground_state": ["The learned potential PET-OMat, first guess at the structure, which DFT may not use (18 atoms): 12 s on 4 vCPUs (AMD EPYC).", "r²SCAN+rVV10 single point, 23 runs (spin-polarised): from 9 s (18 atoms, 16 k-points, light settings) to 32 s (36 atoms, 9 k-points, light settings) on 16 vCPUs (Intel Xeon), summing to 7.2 min.", "r²SCAN+rVV10 relaxation, 3 runs (18 atoms, spin-polarised): from 39 s to 88 s (both of those: 72 k-points, 2 steps) on 16 vCPUs (Intel Xeon), summing to 3.1 min.", "r²SCAN+rVV10 single point with band energies, 4 runs (18 atoms, spin-polarised): from 23 s (12 k-points, bands at 14 k-points) to 2.4 min (72 k-points, bands at 83 k-points) on 16 vCPUs (Intel Xeon), summing to 6.3 min.", "r²SCAN+rVV10+SOC single point with band energies, 2 runs (18 atoms, 12 k-points): 65 s (bands at 14 k-points) and 1.9 min (with a search for the band edges over many further k-points) on 16 vCPUs (Intel Xeon).", "Together these used 5.2 vCPU-hours."]}}